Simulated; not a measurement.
{"formula": "KDyS2", "space_group": "R-3m", "property": "point defect", "of": {"defect": "Dy vacancy"}, "method": {"name": "r²SCAN+rVV10 supercell at one k-point, searched from several starting structures in PBEsol, corrected for its size, and set against HSE06's band edges", "program": "VASP 6.6.1, with our DFT code for the band edges and the permittivity, and pydefect 0.10.1 for the correction", "known_error": "This sort of defect wasn't checked systematically, but donors' levels deeper than 0.1 eV were 0.4 eV from measured ones on average, and anion vacancies' 0.6 eV, and localised holes were up to 0.8 eV too deep; formation energies were 0.5 eV off for Schottky and Frenkel pairs, nearly all in halides, and a like calculation of neutral oxygen vacancies was 0.8 eV off."}, "notes": ["Charges from +3 to −3 were calculated, in a supercell of 48 atoms whose images lie 11.1 Å apart. There, at one mean-value k-point, away from Γ, VASP relaxed 45 defect structures with PBEsol, and then, with r²SCAN+rVV10, the best at each charge that the defect held. A relaxation stops, often at its first step in the second functional, once it is predicted to gain under 4 meV more in the first or 8 meV in the second, and that gain is counted. One that runs out of steps may have up to 50 meV left. The size correction (after Kumagai and Oba) uses a static permittivity of 6.9 to 13.2 by axis.", "At a charge of −1 or above, the vacancy's holes can bond the anions around it in many ways. So further starting structures brought those anions together, or moved one towards the empty site. The most promising new structures, if any, were also relaxed in r²SCAN+rVV10, and count where it finds them clearly lower. A still lower one isn't ruled out.", "The remaining notes are on the crystal's structure and ground state.", "Dy is calculated as trivalent, with its 4f electrons held in the core, so their moment and levels are left out. Its PAW file is pslibrary's, regenerated with an added f projector that was set by agreement with VASP.", "The gap in r²SCAN+rVV10 is usually too narrow, but the 4f levels that are left out, above all Pr's and Tb's, can really lie inside a wide gap, and make the real one narrower still."], "caution": "Some of these results are doubtful; see the notes after them.", "values": {"host_band_gap_eV": 3.22, "stable_charges": [3, 1, -2, -3], "further_charges_may_be_stable": true, "transition_levels": [{"charges": "+3/+1", "above_valence_band_eV": 0.36, "below_conduction_band_eV": 2.85}, {"charges": "+1/-2", "above_valence_band_eV": null, "below_conduction_band_eV": null}, {"charges": "-2/-3", "above_valence_band_eV": 1.6, "below_conduction_band_eV": 1.62, "kind": "hole localised at the defect"}], "formation_energy_with_fermi_level_at_valence_band_top_eV": {"+3": 1.76, "+2": 2.17, "+1": 2.48, "0": 3.9, "-1": 4.82, "-2": 5.87, "-3": 7.47}, "formation_energy_with_fermi_level_in_mid_gap_eV": 2.64, "growth_for_these_energies": {"favours_the_defect": "most", "chemical_potentials_from_elements_at_0_K_eV": {"Dy": -6.34}, "in_equilibrium_with": ["solid K₂S₅ from the Materials Project", "solid K₂S₃ from the Materials Project"]}, "opposite_growth": {"chemical_potentials_from_elements_at_0_K_eV": {"Dy": -0.5}, "in_equilibrium_with": ["elemental K", "solid DyS from the Materials Project"], "adds_to_formation_energy_eV": 5.84}, "unpaired_electrons_outside_4f_shells": {"+3": 0, "+1": 0, "-2": 1, "-3": 0}, "capture_of_a_carrier": {"charge_before": -2, "captures": "electron", "zero_phonon_line_eV": 1.62, "relaxation_energy_eV": 0.57, "mean_phonon_energy_meV": 23, "huang_rhys_factor": 24.8, "classical_barrier_to_nonradiative_capture_eV": 0.48, "emission_peak_if_radiative_eV": 1.05, "emission_width_at_300_K_eV": 0.42}}, "structure": {"cell": {"a": 4.016, "c": 21.791}, "sites": [["K", "3a", 0, 0, 0], ["Dy", "3b", 0, 0, 0.5], ["S", "6c", 0, 0, 0.2347]], "relaxed_in": "r²SCAN+rVV10", "starting_structure": "a measured one from the Crystallography Open Database"}, "ground_state": {"method": "r²SCAN+rVV10", "program": "our DFT code", "energy_above_hull_meV_per_atom": 0, "magnetic_order_without_4f_moments": "none"}, "notes_on_the_results": {"notes": ["Aligned by the mean electrostatic potential, HSE06's valence-band top lies 0.36 eV below r²SCAN+rVV10's, and its conduction-band bottom 0.22 eV above r²SCAN+rVV10's, whose gap is 2.64 eV with the supercell's settings. The 4f electrons of Dy are held in the core, so any band edge, level or trapping that they would bring is left out. Unless it is said below, a deep level stays put while those edges move, so its depth changes by that edge's shift.", "The level (+3/+1) takes more than one electron at once, but there the charge +2 lies 0.05 eV higher, so near that a negative U isn't shown. The level (+1/−2) isn't settled, since if the localised hole comes out too deep, it comes out too near the valence band. The crossing (+1/−3) doesn't depend on that, and lies 1.25 eV above the valence-band top. At the level (−2/−3) the hole is localised on a single S (one with 2 Dy and 3 K neighbours). Its energy is taken from the orbital that it empties, in the distorted cell with that orbital filled, since r²SCAN would spread it out, and moves with the valence-band top from r²SCAN to HSE06.", "At a charge of −3, its 6 nearest S (at first 2.75 Å away) move about 0.2 Å outwards. At a charge of +1, one S atom nearby moves 2.2 Å, into the empty site, and then has 2 S at 2.12 Å. At a charge of +3, one S atom nearby moves 3.0 Å, into the empty site, and then has 3 S at 2.10 to 2.20 Å. At a charge of −2 the defect has the localised hole. 65% of its orbital is on one S, with 6% on another S nearby. The first S's 2 bonds to Dy, of 2.66 Å, lengthen by 0.14 Å, and its 3 bonds to K, of 3.04 to 3.12 Å, lengthen by 0.09 Å.", "At a charge of −1 it or the atoms near it can rearrange, but the best such structure that was found misses being stable by 0.08 eV where it comes nearest: its 6 nearest S (at first 2.75 Å away) move by up to 0.3 Å outwards and 0.7 Å inwards, and two S have formed a bond of 2.13 Å.", "At a charge of −2 the defect can capture an electron from the conduction-band bottom, which frees 1.62 eV. The atoms then move, by 3.2 amu^½ Å in mass-weighted distance, and give 0.57 eV to phonons, so the emission peaks at 1.05 eV. Of that relaxation, 0.24 eV is the correction for the cell's size, mostly for the ions' polarisation beyond it. The motion and its forces are only those within the cell. By the forces that set off that motion, the phonons' mean energy is 23 meV, and so the Huang–Rhys factor is 25. That makes the band 0.27 eV wide at half its height in the cold, and 0.42 eV at 300 K. The two states' parabolas cross 0.48 eV up, which is the classical barrier to capture without light. Any error in HSE06's gap passes into these energies. Stiff modes rule the phonons' mean energy, so the Huang–Rhys factor is a lower bound. In our tests in GaN, this method's emission peaks were 0.15 to 0.9 eV too low.", "With the Fermi level at the conduction-band bottom, K on Dy's site and a distant vacancy of K together cost 1.0 eV less, so there this vacancy may turn into such a pair.", "These numbers aren't settled, and are only for information. Counted from the valence-band top, the runs put the level (+1/−2) at 1.13 eV.", "With the Fermi level less than 0.73 eV below the conduction-band bottom its energy is below zero, so it would form until it had pushed the Fermi level back.", "The size correction reaches 2.0 eV, so the energy at a charge of −3 is less sure. At a charge of +3 it has in effect become S on Dy's site beside a vacancy of S. No barrier to that change was calculated, so a plain vacancy may persist, with other levels. Only the nearest neighbours are listed, so longer bonds may be left out. HSE06 often makes so wide a gap too narrow, by a few tenths of an eV or, in the widest, by over 2 eV, so levels may lie further from one edge or both than is given, and one just inside the true gap may be missed. The edges' error also passes into the formation energies of charged states, and of those with a shallow or localised carrier.", "The remaining notes are on the crystal's structure and ground state.", "Learned potentials relaxed some other structures of this formula and put them higher, and DFT didn't calculate them, so one may still be lower."]}, "run_times": {"this_property": ["Our DFT code, r²SCAN single point, 2 runs (4 atoms): 6 s (108 k-points) and 8 s (400 k-points) on 4 vCPUs (AMD EPYC).", "Our DFT code, r²SCAN single point with band energies, 3 runs (4 atoms): from 6 s (108 k-points, bands at 8 k-points) to 8 s (108 k-points, bands at 68 k-points) on 4 vCPUs (AMD EPYC), summing to 20 s.", "Our DFT code, HSE06 single point (4 atoms, 108 k-points): 11 s on 16 vCPUs (AMD EPYC).", "Our DFT code, r²SCAN DFPT Γ-point phonons, permittivity and Born charges with their ground state (4 atoms, 108 k-points, 256-point k-mesh for the field's response in a reduced basis, 400-point k-mesh for the sum of the electric susceptibility): 2.8 min on 4 vCPUs (AMD EPYC).", "pydefect, finite-size charge corrections, 54 runs: 2 to 4 s each on 4 vCPUs (AMD EPYC), summing to 2.2 min.", "Its runs, timed or not, include those on the perfect crystal, and any on an element, but not those behind its hull of competing phases."]}}